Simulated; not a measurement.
{"formula": "Cu2C4N2H3SCl", "space_group": "P-1", "property": "band gap", "method": {"name": "HSE06, without phonons or spin–orbit coupling, but for the values that name the coupling", "program": "dft", "known_error": "In our tests on 80 compounds of Cu or Ag, HSE06 missed the measured gap by 0.35 eV on average, and was usually too narrow."}, "notes": ["Coordinates of k are in the reciprocal axes of the conventional cell.", "The remaining notes are on the crystal's structure and ground state.", "r²SCAN binds monovalent Cu in halides too weakly against divalent Cu and the metal, by 0.3 to 0.5 eV for each Cu atom in our tests against measurement. So it makes the real CuCl, CuBr and CuI unstable, and halides with less Cu too stable."], "values": {"band_gap_eV": 2.21, "gap_type": "indirect", "valence_top_at": "zone-boundary point k = (0, 0.5, 0)", "conduction_bottom_at": "zone-boundary point k = (0, 0, 0.5)", "least_direct_gap_eV": 2.26, "least_direct_gap_at": "zone-boundary point k = (0, 0, 0.5)", "band_gap_with_spin_orbit_eV": 2.2}, "structure": {"cell": {"a": 3.779, "b": 8.018, "c": 10.191, "alpha": 96.66, "beta": 92.84, "gamma": 95.11}, "sites": [["Cu", "2i", 0.0455, 0.429, 0.3782], ["Cu", "2i", 0.3607, 0.8982, 0.6091], ["C", "2i", 0.0073, 0.2432, 0.9082], ["C", "2i", 0.0787, 0.6284, 0.1634], ["C", "2i", 0.1319, 0.2346, 0.6496], ["C", "2i", 0.1678, 0.112, 0.8422], ["N", "2i", 0.0144, 0.6308, 0.292], ["N", "2i", 0.2286, 0.1059, 0.7134], ["H", "2i", 0.0457, 0.7537, -0.0119], ["H", "2i", 0.2027, 0.5195, 0.1206], ["H", "2i", 0.2517, 0.007, 0.8903], ["S", "2i", 0.1914, 0.2217, 0.481], ["Cl", "2i", 0.4637, 0.7237, 0.7907]], "relaxed_in": "r²SCAN+rVV10", "starting_structure": "a measured one from the Crystallography Open Database"}, "ground_state": {"method": "r²SCAN+rVV10", "program": "dft", "energy_above_hull_meV_per_atom": 231, "band_gap_eV": 1.26, "magnetic_order": "none"}, "notes_on_the_results": {"notes": ["The gap with spin–orbit coupling is HSE06's, less the 0.01 eV that the coupling takes from the gap in r²SCAN on this structure."]}, "run_times": {"this_property": ["HSE06 single point with band energies (26 atoms, 56 k-points, bands at 7 k-points): 51 s on 32 vCPUs (AMD EPYC).", "r²SCAN single point (26 atoms, 36 k-points): 14 s on 4 vCPUs (AMD EPYC).", "r²SCAN single point (26 atoms, 144 k-points): 13 s on 16 vCPUs (AMD EPYC).", "r²SCAN single point with band energies, 3 runs (26 atoms, 36 k-points): from 10 s (bands at 54 k-points) to 21 s (bands at 114 k-points) on 16 vCPUs (AMD EPYC), summing to 41 s.", "r²SCAN+SOC single point with band energies (26 atoms, 36 k-points, with a search for the band edges over many further k-points): 27 s on 16 vCPUs (AMD EPYC).", "Together these used 50 vCPU-minutes.", "Of these, the runs added for a study of the band edges with spin–orbit coupling (methods run: r²SCAN, r²SCAN+SOC) used 23 vCPU-minutes.", "A calculation may also rest on runs that weren't added for it."]}}